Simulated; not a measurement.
{"step": "Al(N(CH3)2)I2* → AlI2* + N(CH3)2*", "face": "Al₃Sc(111)", "about": "Part of a network of reactions for the thermal atomic layer deposition of Al3Sc on itself. The slab was cut from the crystal at rev-vdW-DF2's lattice (a = 4.094 Å), and is 7.3 Å thick, with its lowest 50% of atoms held and Al and Sc outermost. In rev-vdW-DF2 it had the lowest surface energy of 9 endings of 5 low-index faces that aren't polar, each in its smallest cell, at chemical potentials midway between those of the film's equilibria with its two neighbouring solids. In rev-vdW-DF2's tests of this slab with Cl, CO and an adatom, a finer k-mesh than the energies' moved an energy of adsorption by up to 0.03 eV (2.3%), a wider cell (where the site was the same) by 0.04 eV (2.8%), and more held layers by 0.11 eV (7.6%), where the percentages are of those energies' mean size.", "method": "Plane-wave PAW DFT in our DFT code. rev-vdW-DF2 made the structures and vibrations, from starts that learned potentials proposed, and r²SCAN+rVV10, optB88-vdW and RPBE are single points on those structures. optB88-vdW is close kin to rev-vdW-DF2, so their agreement shows little, and RPBE has no dispersion, so it binds large fragments too weakly. A star marks what is adsorbed. Each fragment is alone in its cell on a clean face, where a film that grows is crowded and rough. Energies are electronic, with no zero-point energy unless they say so. The slab is Al48Sc16, with its lowest 32 atoms held, in a cell of 1.16 nm² by 25 Å, with a dipole correction. Its k-mesh is 2×2 shifted for structures and 3×3 shifted for energies, which are extrapolated from a Gaussian smearing of 0.2 eV. Each energy had a search for lower electronic states. rev-vdW-DF2's also tested for a magnet, and the other methods have spin only where it found one. Wavenumbers are with the slab held still, so by the reduced mass the stretch of a bond to one of its atoms is too low, by up to about half where that atom is much the lighter. Reactants and products are each at their lowest found, and apart, from runs that aren't among those timed here. Free molecules and solids were relaxed in rev-vdW-DF2 too, in cells and meshes of their own, and each method has one cutoff for them and the slab. Atoms count as bonded within 1.22 times the sum of their covalent radii plus 0.1 Å, and hollows of different stacking aren't told apart.", "search": "The learned potential PET-MAD began 18 scans and 40 guesses with the bonds half made, and refined the lowest, which it also tried at 24 other places. Another learned potential climbed from 32 copies of the lowest tops. DFT tried 4 of the lowest paths, and a lower one may exist. Moves between sites and conformers are taken to be faster than the step. One calculator jumped between all these structures, which is the likely cause of any warning on its trajectory's energy.", "known_errors": ["Against 15 barriers of small molecules on Ru, Rh, Ir and NiAl, derived from measurements (three are those of functionals that match molecular beams, one of them RPBE), the mean absolute error was 0.41 eV (46% of the mean size) in rev-vdW-DF2, 0.50 (55%) in r²SCAN+rVV10, 0.35 (39%) in optB88-vdW and 0.16 (18%) in RPBE. On average rev-vdW-DF2 put the 7 from the gas 0.56 eV (77%) too low, the 5 splittings on the surface 0.29 eV (31%) too low and the 3 recombinations 0.28 eV (22%) too high. In rev-vdW-DF2, 29 differences between them of over 0.2 eV (0.87 on average) were 58% off, and 86% had the right sign. So rev-vdW-DF2 missed our pass mark (0.2 eV and 25%, with differences under 50% off and 85% right in sign). RPBE met it. Trends between faces are barely tested. No measured case had a halogen, a precursor or a large ligand, or was on Mo or a silicide.", "In all 26 whole reactions that were checked against tabulated enthalpies (of metal halides, carbonyls and RuO₄), all four methods put the way from the gaseous precursor to the film too far uphill, by a mean 1.6 to 1.9 eV a molecule (47% to 57% of the mean size). Their spread doesn't show this error, and how it's shared among the steps is unknown.", "A random 162 steps were searched again on PET-MAD alone, about three times as hard and from another seed. In rev-vdW-DF2 its top was over 0.1 eV lower (about 14% of a typical barrier) in 24, and that much higher in 11. Only 10 of the lower ones were converged saddles that lead to the products, and those were at most 0.5 eV lower.", "As a test of the program alone, VASP made r²SCAN+rVV10 single points on the same structures for 1099 steps of smaller fragments without spin. Its barriers differed from our DFT code's by a mean 0.004 eV (0.6% of their mean size), and by at most 0.03."], "outcome": "The top is a saddle that was converged on DFT's forces, with a negative curvature along its mode. DFT relaxations from its two sides gave the structures before and after it. Those could stop at 0.05 eV/Å, so either may be a shelf and no true minimum.", "top_above_the_reactants_eV": {"rev-vdW-DF2": 0.92, "r²SCAN+rVV10": 0.97, "optB88-vdW": 0.89, "RPBE": 0.7, "range": "0.27 eV, 31% of their mean size (0.08 eV without RPBE)"}, "top_above_the_free_molecule_eV": {"rev-vdW-DF2": -1.47, "r²SCAN+rVV10": -1.43, "optB88-vdW": -1.54, "RPBE": -0.26, "range": "1.28 eV, 109% of their mean size (0.11 eV without RPBE)", "signs": "agree"}, "reaction_energy_eV": {"rev-vdW-DF2": 0.44, "r²SCAN+rVV10": 0.44, "optB88-vdW": 0.46, "RPBE": 0.4, "range": "0.06 eV, 14% of their mean size (0.02 eV without RPBE)", "signs": "agree"}, "rates": {"about": "By transition-state theory, at kT/h over the highest in free energy of the top and the two sides, with no tunnelling, diffusion or count of equivalent paths. Where two fragments meet, a constant is per site, and is to be multiplied by both coverages. The adsorbate's atoms vibrate harmonically on a rigid slab, with imaginary modes and those under 50 cm⁻¹ raised to that, which understates the entropy of what is loosely bound.", "°C": [200, 300, 400], "forward": {"rev-vdW-DF2_zero_point_change_to_the_top_eV": -0.06, "rev-vdW-DF2_prefactor_over_the_top_at_300_°C_per_s": "2.5e+13", "log10_rate_constant_per_s": {"rev-vdW-DF2": [4.2, 5.8, 7.0], "r²SCAN+rVV10": [3.6, 5.4, 6.6], "optB88-vdW": [4.4, 6.1, 7.2], "RPBE": [6.6, 7.8, 8.7], "range": [3.0, 2.4, 2.1], "range_without_RPBE": [0.8, 0.7, 0.6]}}, "backward": {"rev-vdW-DF2_zero_point_change_to_the_top_eV": -0.03, "rev-vdW-DF2_prefactor_over_the_top_at_300_°C_per_s": "2.0e+13", "log10_rate_constant_per_s": {"rev-vdW-DF2": [8.5, 9.4, 10.0], "r²SCAN+rVV10": [7.9, 8.9, 9.6], "optB88-vdW": [9.0, 9.8, 10.3], "RPBE": [10.4, 11.0, 11.3], "range": [2.5, 2.1, 1.7], "range_without_RPBE": [1.1, 0.9, 0.7]}}, "from_the_gas": {"about": "Of an ideal gas that is trapped at every collision, and then either leaves or takes this step, on 15 sites a nm².", "collisions_per_site_and_s_at_10_Pa": [4500.0, 4100.0, 3800.0], "log10_chance_per_collision": {"rev-vdW-DF2": [0.0, 0.0, 0.0], "r²SCAN+rVV10": [0.0, 0.0, 0.0], "optB88-vdW": [0.0, 0.0, 0.0], "RPBE": [-1.8, -2.2, -2.4], "range": [1.8, 2.2, 2.4], "range_without_RPBE": [0.0, 0.0, 0.0]}}}, "in_rev-vdW-DF2": {"apart": {"Al(N(CH3)2)I2*": "Al to 2 Al and 1 Sc; N to 1 Sc; I to 1 Sc (×2)", "AlI2*": "Al to 2 Al and 1 Sc; I to 1 Sc (×2)", "N(CH3)2*": "N to 1 Al and 1 Sc"}, "along_the_path": {"before": {"eV_against_the_top_on_the_structures_mesh": -0.93, "parting_Al1–N6_Å": 1.88, "bonded": "Al to 2 Al and 1 Sc; N to 1 Sc; I to 1 Sc (×2)"}, "top": {"eV_against_the_top_on_the_structures_mesh": 0.0, "parting_Al1–N6_Å": 3.19, "bonded": "Al to 3 Al and 1 Sc; N to 1 Sc; I to 1 Sc (×2)"}, "after": {"eV_against_the_top_on_the_structures_mesh": -0.54, "parting_Al1–N6_Å": 5.28, "bonded": "Al to 3 Al; N to 1 Al and 1 Sc; I to 1 Sc (×2)"}}, "at_the_top": {"bonds_to_the_slab_Å": {"Al1–Al(s)": [2.63, 2.65, 2.65], "Al1–Sc(s)": [3.42], "N6–Sc(s)": [2.04], "I11–Sc(s)": [3.14], "I12–Sc(s)": [3.1]}, "own_bonds_Å": {"C2–N6": 1.46, "N6–C7": 1.46, "Al1–I11": 2.71, "Al1–I12": 2.72}, "bader_charge_e": -0.93, "bader_charges_e": {"Al1": 0.93, "C2": 0.33, "N6": -1.14, "C7": 0.33, "I11": -0.67, "I12": -0.67}, "work_function_eV": {"clean": 4.43, "with_it": 4.55}, "d_band_centre_of_the_bonded_atoms_when_clean_eV": 1.95, "largest_move_of_a_slab_atom_Å": 0.68, "wavenumbers_cm-1": "24i 25 27 32 42 55 61 74 77 122 131 183 227 236 238 274 289 475 912 1026 1052 1097 1120 1203 1381 1401 1404 1418 1427 1445 2854 2861 2890 2898 2961 2962", "structure_Å": "Al1 0.00 0.00 1.66; C2 1.15 3.16 3.34; H3 1.21 4.14 3.85; H4 2.06 3.04 2.73; H5 1.16 2.37 4.12; N6 -0.05 3.07 2.51; C7 -1.25 3.16 3.34; H8 -2.16 3.04 2.72; H9 -1.26 2.38 4.12; H10 -1.31 4.14 3.85; I11 -2.12 -0.98 3.04; I12 2.13 -0.99 3.04; Sc(s) -0.03 3.20 0.48; Al(s) -0.03 -1.84 -0.25; Al(s) -1.60 0.89 -0.26; Al(s) 1.54 0.90 -0.27; Sc(s) -2.86 -1.65 0.06; Sc(s) 2.80 -1.64 0.08"}}, "notes": ["No barrier was sought between the gas and its adsorbed state."], "run_times": ["a search for a fragment's poses with the learned potential PET-MAD (76 atoms): 608 s on 16 vCPUs (AMD EPYC).", "a search for a step's saddles with the learned potential PET-MAD (76 atoms): 816 s on 16 vCPUs (AMD EPYC).", "rev-vdW-DF2 search for a saddle and its ends in our DFT code, with the learned potential PET-MAD choosing the steps, 2 runs (76 atoms): 403 to 564 s each on 16 vCPUs (AMD EPYC).", "rev-vdW-DF2 relaxation of a slab in our DFT code (64 atoms): 17 s on 16 vCPUs (AMD EPYC).", "rev-vdW-DF2 single point on a slab in our DFT code, with a search for lower electronic states, 3 runs (64 to 76 atoms): 14 to 226 s each on 16 vCPUs (AMD EPYC).", "r²SCAN+rVV10 single point on a slab in our DFT code, with a search for lower electronic states, 2 runs (64 to 76 atoms): 59 to 67 s each on 16 vCPUs (AMD EPYC).", "optB88-vdW single point on a slab in our DFT code, with a search for lower electronic states, 2 runs (64 to 76 atoms): 23 to 35 s each on 16 vCPUs (AMD EPYC).", "RPBE single point on a slab in our DFT code, with a search for lower electronic states, 2 runs (64 to 76 atoms): 12 to 36 s each on 16 vCPUs (AMD EPYC).", "searches for saddles and their ends with a learned potential, and not DFT (76 atoms): 24 s on one shared H100.", "rev-vdW-DF2 force constants of an adsorbate by finite differences in our DFT code, 2 runs (76 atoms): 627 to 1,082 s each on 16 vCPUs (AMD EPYC, Intel Xeon)."]}